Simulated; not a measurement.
{"material": "GaAs₀.₅P₀.₅/Ge on Ge(110)", "family": "junctions between semiconductors of different families", "design": {"substrate": "Ge", "face": "110", "first": "GaAs0.5P0.5", "second": "Ge"}, "junction": "GaAs₀.₅P₀.₅/Ge on Ge(110)", "substrate": "Ge", "face": "110", "method": "VASP. Each layer is strained to the substrate's lattice and relaxed in r²SCAN+rVV10. Its band edges are HSE06's, plus the shift that spin–orbit coupling gives the valence edge in r²SCAN. A superlattice of the two, relaxed in r²SCAN, lines them up. An alloy's conduction edge is the centre of its lowest unfolded valley. Its valence edge comes from the centre of its cell's three top levels, split again by the standard three-band formula, with its parents' calculated splitting under this strain and the cell's own strength of spin–orbit coupling.", "check_against_measurements": {"summary": "Against 14 measured junctions between families, the barrier for holes missed by 0.38 eV on average and by up to 0.75. Ten have germanium or its tin alloy as one side, six of them from one laboratory, and all ten steps came out too large in size. Only two join a III–V to a II–VI, and both came out about 0.2 eV too small. The other two, with silicon and copper chloride, came out 0.6 eV too small, and silicon-rich layers were left out of these rules after that was seen. Ten were measured on (001), where the offset depends on the interface's make-up, and all were calculated on (110). Barriers for electrons missed by 0.34 on average, their changes were no better than predicting none, and the gaps weren't scored.", "properties": {"barrier for holes": {"bar": "missed, with values 0.38 eV off on average against a bar of 0.34, though its error in a change is 0.17 where predicting no change has 0.49", "least_change_taken_as_resolved": "0.65 eV"}}, "failed": {"barrier for electrons": "an error in a change of 0.34 eV, against a bar of 0.17 and 0.33 for predicting no change"}}, "limits": "The atoms are at rest and the interfaces abrupt. Each layer is taken as coherent and uniform, whether or not it could be grown so. This method's gaps are mostly too small, by up to about 0.3 eV in cubic III–V compounds, 0.5 in cubic II–VI ones and 0.9 in ZnO, so it can close a narrow gap that is really open. Real interfaces between families mix and dope each other, which is left out. Against the centre of the top levels in cells of 256 atoms, in r²SCAN without spin–orbit coupling, an alloy's valence edge was mostly within 0.04 eV, but up to 0.12 too low in alloys of very unlike anions, whose highest, partly localised level lay up to 0.18 above it. The small cell also mixes the valleys, so the conduction edge can lie 0.3 eV above the cell's lowest level, and is then uncertain by about 0.1.", "definition": "A barrier is the step in energy that a carrier meets in passing from the first layer into the second, as the mean of the superlattice's two interfaces. For electrons it is the second layer's conduction edge less the first's, and for holes the first layer's valence edge less the second's.", "barriers_eV": {"HSE06": {"electrons": -0.182, "holes": -0.683}, "HSE06 with spin–orbit coupling": {"electrons": -0.182, "holes": -0.745}}, "alignment_as_calculated": "of type I, with both carriers in the second layer, though its smaller barrier is near enough to zero for the method's error to change the type", "first_layer": {"material": "GaAs0.5P0.5", "cell": "one special quasirandom structure of 32 atoms", "unstrained_a_by_Vegards_law_A": 5.543, "mean_strain_in_plane_percent": 1.93, "strain_along_growth_axis_percent": -0.96, "mean_tensile_stress_in_plane_GPa": 3.4, "mean_bond_lengths_A": {"Ga–As": 2.459, "Ga–P": 2.389}, "band_gap_eV": {"HSE06": 1.676, "HSE06 with spin–orbit coupling": 1.643}, "HSE06_valleys_above_conduction_edge_eV": {"Γ": [0.0], "L": [0.05, 0.05, 0.32, 0.32], "X": [0.34, 0.34, 0.28], "Δ": [0.3, 0.3, 0.32]}, "splitting_of_top_two_valence_bands_from_its_parents_under_this_strain_eV": 0.167, "small_cells_own_highest_level_above_the_valence_edge_eV": 0.017, "structure_before_relaxing": {"cell_A": [[7.99, 0.0, 0.0], [0.0, 11.3, 0.0], [0.0, 0.0, 7.75]], "symbols": ["Ga", "As", "Ga", "As", "Ga", "As", "Ga", "As", "Ga", "P", "Ga", "As", "Ga", "As", "Ga", "P", "Ga", "P", "Ga", "As", "Ga", "As", "Ga", "P", "Ga", "P", "Ga", "P", "Ga", "P", "Ga", "P"], "positions_A": [[0.0, 0.0, 0.969], [0.0, 1.412, 2.906], [1.998, 2.825, 2.906], [1.998, 4.238, 0.969], [0.0, 0.0, 4.843], [0.0, 1.412, 6.781], [1.998, 2.825, 6.781], [1.998, 4.238, 4.843], [0.0, 5.65, 0.969], [0.0, 7.062, 2.906], [1.998, 8.475, 2.906], [1.998, 9.888, 0.969], [0.0, 5.65, 4.843], [0.0, 7.062, 6.781], [1.998, 8.475, 6.781], [1.998, 9.888, 4.843], [3.995, 0.0, 0.969], [3.995, 1.412, 2.906], [5.993, 2.825, 2.906], [5.993, 4.238, 0.969], [3.995, 0.0, 4.843], [3.995, 1.412, 6.781], [5.993, 2.825, 6.781], [5.993, 4.238, 4.843], [3.995, 5.65, 0.969], [3.995, 7.062, 2.906], [5.993, 8.475, 2.906], [5.993, 9.888, 0.969], [3.995, 5.65, 4.843], [3.995, 7.062, 6.781], [5.993, 8.475, 6.781], [5.993, 9.888, 4.843]]}, "structure_after_relaxing": {"cell_A": [[7.99, 0.0, 0.0], [0.0, 11.3, 0.0], [0.0, 0.0, 7.764]], "symbols": ["Ga", "As", "Ga", "As", "Ga", "As", "Ga", "As", "Ga", "P", "Ga", "As", "Ga", "As", "Ga", "P", "Ga", "P", "Ga", "As", "Ga", "As", "Ga", "P", "Ga", "P", "Ga", "P", "Ga", "P", "Ga", "P"], "positions_A": [[-0.055, -0.059, 0.972], [-0.014, 1.401, 2.926], [2.053, 2.767, 2.914], [2.014, 4.272, 0.987], [-0.001, -0.105, 4.849], [-0.016, 1.399, 6.778], [1.998, 2.815, 6.792], [2.011, 4.272, 4.837], [-0.001, 5.689, 1.023], [-0.014, 7.096, 2.928], [1.999, 8.422, 2.96], [2.011, 9.876, 0.983], [-0.053, 5.643, 4.802], [-0.013, 7.096, 6.78], [2.051, 8.465, 6.742], [2.012, 9.871, 4.837], [4.048, -0.013, 1.021], [4.012, 1.395, 2.928], [5.94, 2.815, 2.961], [5.978, 4.272, 0.985], [3.998, -0.059, 4.804], [4.01, 1.4, 6.78], [5.99, 2.864, 6.741], [5.976, 4.271, 4.835], [3.998, 5.737, 0.972], [4.009, 7.097, 2.926], [5.99, 8.466, 2.915], [5.977, 9.871, 0.985], [4.046, 5.69, 4.849], [4.011, 7.096, 6.777], [5.942, 8.51, 6.791], [5.979, 9.873, 4.839]]}}, "second_layer": {"material": "Ge", "cell": "four atoms", "unstrained_a_by_Vegards_law_A": 5.65, "mean_strain_in_plane_percent": 0.0, "strain_along_growth_axis_percent": -0.0, "mean_tensile_stress_in_plane_GPa": -0.1, "mean_bond_lengths_A": {"Ge–Ge": 2.447}, "band_gap_eV": {"HSE06": 0.812, "HSE06 with spin–orbit coupling": 0.716}, "HSE06_valleys_above_conduction_edge_eV": {"L": [-0.0, -0.0, 0.0, 0.0], "Γ": [0.09], "Δ": [0.24, 0.24, 0.24], "X": [0.44, 0.44, 0.44]}, "r2SCAN_splitting_of_top_two_valence_bands_eV": 0.0, "structure_before_relaxing": {"cell_A": [[3.995, 0.0, 0.0], [0.0, 5.65, 0.0], [0.0, 0.0, 3.995]], "symbols": ["Ge", "Ge", "Ge", "Ge"], "positions_A": [[0.0, 0.0, 0.999], [0.0, 1.412, 2.996], [1.998, 2.825, 2.996], [1.998, 4.238, 0.999]]}, "structure_after_relaxing": {"cell_A": [[3.995, 0.0, 0.0], [0.0, 5.65, 0.0], [0.0, 0.0, 3.995]], "symbols": ["Ge", "Ge", "Ge", "Ge"], "positions_A": [[0.0, 0.0, 0.999], [0.0, 1.412, 2.996], [1.998, 2.825, 2.996], [1.998, 4.238, 0.999]]}}, "superlattice_before_relaxing": {"cell_A": [[7.99, 0.0, 0.0], [0.0, 11.3, 0.0], [0.0, 0.0, 31.508]], "symbols": ["Ga", "As", "Ga", "As", "Ga", "As", "Ga", "As", "Ga", "P", "Ga", "As", "Ga", "As", "Ga", "P", "Ga", "P", "Ga", "As", "Ga", "As", "Ga", "P", "Ga", "P", "Ga", "P", "Ga", "P", "Ga", "P", "Ga", "As", "Ga", "As", "Ga", "As", "Ga", "As", "Ga", "P", "Ga", "As", "Ga", "As", "Ga", "P", "Ga", "P", "Ga", "As", "Ga", "As", "Ga", "P", "Ga", "P", "Ga", "P", "Ga", "P", "Ga", "P", "Ge", "Ge", "Ge", "Ge", "Ge", "Ge", "Ge", "Ge", "Ge", "Ge", "Ge", "Ge", "Ge", "Ge", "Ge", "Ge", "Ge", "Ge", "Ge", "Ge", "Ge", "Ge", "Ge", "Ge", "Ge", "Ge", "Ge", "Ge", "Ge", "Ge", "Ge", "Ge", "Ge", "Ge", "Ge", "Ge", "Ge", "Ge", "Ge", "Ge", "Ge", "Ge", "Ge", "Ge", "Ge", "Ge", "Ge", "Ge", "Ge", "Ge", "Ge", "Ge", "Ge", "Ge", "Ge", "Ge", "Ge", "Ge", "Ge", "Ge", "Ge", "Ge", "Ge", "Ge"], "positions_A": [[7.935, 11.241, 0.972], [7.976, 1.401, 2.926], [2.053, 2.767, 2.914], [2.014, 4.272, 0.987], [7.989, 11.195, 4.849], [7.974, 1.399, 6.778], [1.998, 2.815, 6.792], [2.011, 4.272, 4.837], [7.989, 5.689, 1.023], [7.976, 7.096, 2.928], [1.999, 8.422, 2.96], [2.011, 9.876, 0.983], [7.937, 5.643, 4.802], [7.977, 7.096, 6.78], [2.051, 8.465, 6.742], [2.012, 9.871, 4.837], [4.048, 11.287, 1.021], [4.012, 1.395, 2.928], [5.94, 2.815, 2.961], [5.978, 4.272, 0.985], [3.998, 11.241, 4.804], [4.01, 1.4, 6.78], [5.99, 2.864, 6.741], [5.976, 4.271, 4.835], [3.998, 5.737, 0.972], [4.009, 7.097, 2.926], [5.99, 8.466, 2.915], [5.977, 9.871, 0.985], [4.046, 5.69, 4.849], [4.011, 7.096, 6.777], [5.942, 8.51, 6.791], [5.979, 9.873, 4.839], [7.935, 11.241, 8.736], [7.976, 1.401, 10.689], [2.053, 2.767, 10.678], [2.014, 4.272, 8.75], [7.989, 11.195, 12.613], [7.974, 1.399, 14.541], [1.998, 2.815, 14.556], [2.011, 4.272, 12.601], [7.989, 5.689, 8.787], [7.976, 7.096, 10.691], [1.999, 8.422, 10.724], [2.011, 9.876, 8.747], [7.937, 5.643, 12.566], [7.977, 7.096, 14.543], [2.051, 8.465, 14.506], [2.012, 9.871, 12.6], [4.048, 11.287, 8.785], [4.012, 1.395, 10.691], [5.94, 2.815, 10.725], [5.978, 4.272, 8.748], [3.998, 11.241, 12.568], [4.01, 1.4, 14.543], [5.99, 2.864, 14.505], [5.976, 4.271, 12.599], [3.998, 5.737, 8.736], [4.009, 7.097, 10.689], [5.99, 8.466, 10.679], [5.977, 9.871, 8.749], [4.046, 5.69, 12.613], [4.011, 7.096, 14.541], [5.942, 8.51, 14.555], [5.979, 9.873, 12.602], [7.99, 0.0, 16.526], [7.99, 1.412, 18.524], [1.998, 2.825, 18.524], [1.998, 4.238, 16.526], [7.99, 0.0, 20.521], [7.99, 1.412, 22.519], [1.998, 2.825, 22.519], [1.998, 4.238, 20.521], [7.99, 0.0, 24.516], [7.99, 1.412, 26.514], [1.998, 2.825, 26.514], [1.998, 4.238, 24.516], [7.99, 0.0, 28.512], [7.99, 1.412, 30.509], [1.998, 2.825, 30.509], [1.998, 4.238, 28.512], [7.99, 5.65, 16.526], [7.99, 7.062, 18.524], [1.998, 8.475, 18.524], [1.998, 9.888, 16.526], [7.99, 5.65, 20.521], [7.99, 7.062, 22.519], [1.998, 8.475, 22.519], [1.998, 9.888, 20.521], [7.99, 5.65, 24.516], [7.99, 7.062, 26.514], [1.998, 8.475, 26.514], [1.998, 9.888, 24.516], [7.99, 5.65, 28.512], [7.99, 7.062, 30.509], [1.998, 8.475, 30.509], [1.998, 9.888, 28.512], [3.995, 0.0, 16.526], [3.995, 1.412, 18.524], [5.993, 2.825, 18.524], [5.993, 4.238, 16.526], [3.995, 0.0, 20.521], [3.995, 1.412, 22.519], [5.993, 2.825, 22.519], [5.993, 4.238, 20.521], [3.995, 0.0, 24.516], [3.995, 1.412, 26.514], [5.993, 2.825, 26.514], [5.993, 4.238, 24.516], [3.995, 0.0, 28.512], [3.995, 1.412, 30.509], [5.993, 2.825, 30.509], [5.993, 4.238, 28.512], [3.995, 5.65, 16.526], [3.995, 7.062, 18.524], [5.993, 8.475, 18.524], [5.993, 9.888, 16.526], [3.995, 5.65, 20.521], [3.995, 7.062, 22.519], [5.993, 8.475, 22.519], [5.993, 9.888, 20.521], [3.995, 5.65, 24.516], [3.995, 7.062, 26.514], [5.993, 8.475, 26.514], [5.993, 9.888, 24.516], [3.995, 5.65, 28.512], [3.995, 7.062, 30.509], [5.993, 8.475, 30.509], [5.993, 9.888, 28.512]]}, "superlattice_after_relaxing": {"cell_A": [[7.99, 0.0, 0.0], [0.0, 11.3, 0.0], [0.0, 0.0, 31.508]], "symbols": ["Ga", "As", "Ga", "As", "Ga", "As", "Ga", "As", "Ga", "P", "Ga", "As", "Ga", "As", "Ga", "P", "Ga", "P", "Ga", "As", "Ga", "As", "Ga", "P", "Ga", "P", "Ga", "P", "Ga", "P", "Ga", "P", "Ga", "As", "Ga", "As", "Ga", "As", "Ga", "As", "Ga", "P", "Ga", "As", "Ga", "As", "Ga", "P", "Ga", "P", "Ga", "As", "Ga", "As", "Ga", "P", "Ga", "P", "Ga", "P", "Ga", "P", "Ga", "P", "Ge", "Ge", "Ge", "Ge", "Ge", "Ge", "Ge", "Ge", "Ge", "Ge", "Ge", "Ge", "Ge", "Ge", "Ge", "Ge", "Ge", "Ge", "Ge", "Ge", "Ge", "Ge", "Ge", "Ge", "Ge", "Ge", "Ge", "Ge", "Ge", "Ge", "Ge", "Ge", "Ge", "Ge", "Ge", "Ge", "Ge", "Ge", "Ge", "Ge", "Ge", "Ge", "Ge", "Ge", "Ge", "Ge", "Ge", "Ge", "Ge", "Ge", "Ge", "Ge", "Ge", "Ge", "Ge", "Ge", "Ge", "Ge", "Ge", "Ge", "Ge", "Ge", "Ge", "Ge"], "positions_A": [[7.933, 11.217, 0.936], [7.975, 1.307, 2.942], [2.05, 2.662, 2.914], [2.006, 4.205, 1.01], [7.989, 11.108, 4.861], [7.975, 1.316, 6.786], [1.998, 2.732, 6.782], [2.012, 4.19, 4.825], [7.99, 5.651, 1.004], [7.974, 7.008, 2.944], [1.999, 8.327, 2.964], [2.004, 9.84, 1.017], [7.937, 5.559, 4.813], [7.977, 7.012, 6.787], [2.05, 8.38, 6.742], [2.012, 9.786, 4.836], [4.053, 11.256, 0.983], [4.014, 1.301, 2.94], [5.943, 2.715, 2.973], [5.984, 4.209, 1.022], [3.998, 11.154, 4.814], [4.009, 1.317, 6.784], [5.99, 2.778, 6.74], [5.976, 4.188, 4.836], [3.995, 5.668, 1.003], [4.011, 7.009, 2.961], [5.991, 8.378, 2.917], [5.986, 9.825, 1.004], [4.046, 5.607, 4.871], [4.01, 7.013, 6.793], [5.942, 8.425, 6.786], [5.979, 9.789, 4.837], [7.934, 11.159, 8.745], [7.976, 1.315, 10.704], [2.052, 2.679, 10.667], [2.013, 4.186, 8.741], [7.989, 11.093, 12.62], [7.982, 1.355, 14.519], [1.997, 2.788, 14.578], [2.013, 4.186, 12.581], [7.989, 5.603, 8.788], [7.975, 7.013, 10.69], [1.999, 8.336, 10.712], [2.009, 9.794, 8.742], [7.94, 5.546, 12.555], [7.984, 7.039, 14.508], [2.055, 8.432, 14.54], [2.014, 9.778, 12.588], [4.047, 11.202, 8.784], [4.011, 1.31, 10.693], [5.939, 2.729, 10.715], [5.978, 4.187, 8.743], [3.997, 11.144, 12.564], [4.002, 1.36, 14.508], [5.992, 2.829, 14.528], [5.974, 4.184, 12.582], [3.997, 5.65, 8.743], [4.009, 7.015, 10.689], [5.989, 8.381, 10.657], [5.977, 9.79, 8.735], [4.043, 5.6, 12.603], [4.004, 7.026, 14.52], [5.937, 8.445, 14.539], [5.977, 9.779, 12.572], [7.988, 0.017, 16.566], [7.992, 1.51, 18.511], [2.001, 2.931, 18.533], [2.002, 4.28, 16.497], [7.99, 0.092, 20.51], [7.99, 1.499, 22.511], [1.998, 2.911, 22.53], [1.997, 4.323, 20.535], [7.99, 0.085, 24.507], [7.991, 1.502, 26.496], [1.997, 2.917, 26.523], [1.998, 4.327, 24.523], [7.99, 0.102, 28.492], [7.981, 1.432, 30.533], [1.998, 2.845, 30.48], [1.996, 4.33, 28.526], [7.99, 5.688, 16.554], [7.992, 7.157, 18.517], [1.998, 8.573, 18.528], [2.007, 9.909, 16.487], [7.991, 5.737, 20.514], [7.99, 7.151, 22.513], [1.998, 8.563, 22.522], [1.997, 9.977, 20.526], [7.99, 5.739, 24.512], [7.991, 7.147, 26.513], [1.998, 8.561, 26.523], [1.998, 9.972, 24.522], [7.988, 5.751, 28.518], [7.986, 7.104, 30.554], [1.999, 8.508, 30.471], [1.996, 9.986, 28.516], [3.998, 0.033, 16.57], [3.994, 1.514, 18.52], [5.99, 2.928, 18.518], [5.989, 4.282, 16.482], [3.996, 0.089, 20.514], [3.996, 1.498, 22.515], [5.993, 2.913, 22.523], [5.994, 4.323, 20.523], [3.996, 0.087, 24.513], [3.995, 1.502, 26.508], [5.993, 2.914, 26.519], [5.992, 4.326, 24.52], [3.996, 0.098, 28.507], [4.004, 1.435, 30.548], [5.992, 2.862, 30.476], [5.994, 4.333, 28.518], [3.996, 5.716, 16.504], [3.994, 7.159, 18.497], [5.993, 8.567, 18.53], [5.984, 9.91, 16.495], [3.995, 5.735, 20.499], [3.996, 7.15, 22.502], [5.993, 8.564, 22.528], [5.994, 9.975, 20.528], [3.996, 5.74, 24.506], [3.994, 7.146, 26.51], [5.993, 8.559, 26.538], [5.992, 9.971, 24.533], [3.998, 5.745, 28.515], [3.999, 7.107, 30.546], [5.99, 8.536, 30.521], [5.994, 9.987, 28.536]]}, "run_times": ["r²SCAN+rVV10 relaxation of a strained layer in VASP, 2 runs (4 to 32 atoms): 65 to 1,806 s each on 16 vCPUs (AMD EPYC, Intel Xeon).", "r²SCAN and HSE06 levels of a strained layer in VASP, 2 runs (4 to 32 atoms): 246 to 2,647 s each on 16 vCPUs (AMD EPYC, Intel Xeon).", "r²SCAN levels of a strained layer, without and with spin–orbit coupling, in VASP, 2 runs (4 to 32 atoms): 62 to 729 s each on 16 vCPUs (AMD EPYC, Intel Xeon).", "r²SCAN relaxation of the superlattice in VASP (128 atoms): 4,724 s on 60 vCPUs (AMD EPYC)."]}